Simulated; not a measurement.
{"formula": "Mg2ZnAs2", "space_group": "P3m1", "property": "second-order optical susceptibility", "method": {"name": "r²SCAN perturbation theory to third order, for the electrons at low frequency with the ions held", "program": "The DFT code, with our own scripts for the figures over directions", "known_error": "In our tests on CdTe, ZnGeP₂, GaAs and ZnO, whose gaps in r²SCAN are under 1.5 eV, the largest entries were 1.2, 1.2, 1.35 and 3.2 times those measured with infrared light (ZnO's by Zu et al., arXiv:2304.14532), and a smaller entry was far rougher."}, "notes": ["The response has local fields but no excitons, and keeps r²SCAN's own gap, which is about 1.2 eV on its k-mesh, though a mesh can miss the band edges.", "d is half of χ⁽²⁾, in Voigt's notation with x along a and z along c. Symmetry, and Kleinman's at low frequency, gives the entries that aren't listed, and all change sign in the inverted crystal.", "A powder's d is Kurtz and Perry's root mean square over orientations, which ignores phase matching. The largest d is a size, without its sign."], "values": {"powder_d_pm_per_V": 15.2, "largest_d_with_pump_and_harmonic_polarised_alike_pm_per_V": 28.7, "light_polarised_for_that_d": "along c", "d_pm_per_V": {"d33": 28.7, "d22": 10.8, "d31": 2.64}, "refractive_indices_for_light_polarised": {"across c": 3.266, "along c": 3.339}, "miller_ratio_pm_per_V": 0.016}, "structure": {"cell": {"a": 4.142, "c": 6.735}, "sites": [["Mg", "1a", 0, 0, 0], ["Mg", "1b", "1/3", "2/3", 0.3626], ["Zn", "1c", "2/3", "1/3", 0.7362], ["As", "1a", 0, 0, 0.6083], ["As", "1c", "2/3", "1/3", 0.1384]], "relaxed_in": "r²SCAN", "starting_structure": "a calculated one from the Materials Project"}, "ground_state": {"method": "r²SCAN", "program": "dft", "energy_above_hull_meV_per_atom": 9, "magnetic_order": "none"}, "notes_on_the_results": {"notes": ["Miller's ratio is the powder's d over the cube of the mean linear susceptibility. The run bounds its own numerical error at 0.05 pm/V in an entry of d.", "The remaining notes are on the crystal's structure and ground state.", "At its size, the gap in r²SCAN is typically 20 to 40% too narrow, by our tests, and can be under half the real one."]}, "run_times": {"this_property": ["r²SCAN DFPT Raman tensors and χ⁽²⁾ with their ground state (5 atoms, 144 k-points, 1,352-point k-mesh for the density and further k-points of its own for the field's response): 2.5 min on 16 vCPUs (AMD EPYC)."]}}